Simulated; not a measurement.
{"formula": "V2O3(OH)2", "space_group": "C2/m", "property": "electronic permittivity and Born charges", "method": {"name": "HSE06 perturbation theory, with the ions held, on the structure from r²SCAN+U+rVV10 (U = 1 eV on V), in its magnetic order", "program": "dft", "known_error": "In our tests of HSE06 on 15 magnetic insulators, beside four in which it gave no value or didn't finish, the electronic permittivity was typically 6% from the measured one, and no crystal's mean error was much over 10%, except in two compounds of Eu, whose values were 20 and 51% too high, but no tested crystal was molecular or hydrogen-bonded or was made of layers or chains."}, "notes": ["The indices and the reflectance, at normal incidence, hold well below the gap and above the vibrations, and the polarisability is by Clausius and Mossotti's relation. A single permittivity is a mean over directions, and the single index and the reflectance follow from the mean electronic permittivity. The principal indices are listed lowest first, and the birefringence is their spread.", "Tensors have x along a and y in the plane of a and b, and a Born tensor is that of the atom at its site's listed position, with a row for each direction of the field. An element's sites are numbered in the structure's order.", "The structure's stability wasn't tested in HSE06.", "The remaining notes are on the crystal's structure and ground state.", "r²SCAN+U+rVV10 can choose the wrong magnetic order, or give one to a crystal that really has none.", "A U can give moments to a compound with one d electron that really has none, as it does the metal SrVO₃, and VO₂, whose ions really pair."], "caution": "Some of these results are doubtful; see the notes after them.", "values": {"electronic_permittivity": 4.96, "refractive_index": 2.23, "principal_refractive_indices": [1.891, 2.232, 2.514], "birefringence": 0.624, "reflectance_below_the_gap": 0.145, "electronic_polarisability_Å3_per_formula_unit": 11.6, "electronic_permittivity_tensor": [[6.24, 0, -0.48], [0, 4.98, 0], [-0.48, 0, 3.66]], "born_charges_e": [{"site": "V", "mean": 5.45, "tensor": [[7.89, 0, -0.73], [0, 5.67, 0], [-0.49, 0, 2.8]]}, {"site": "O1", "mean": -3.43, "tensor": [[-8.06, 0, 2.41], [0, -1.18, 0], [1.24, 0, -1.05]]}, {"site": "O2", "mean": -2.59, "tensor": [[-3.29, 0, -0.32], [0, -2.61, 0], [0.24, 0, -1.87]]}, {"site": "O3", "mean": -2.04, "tensor": [[-1.05, 0, 0.38], [0, -2.55, 0], [0.13, 0, -2.52]]}, {"site": "H", "mean": 0.89, "tensor": [[0.48, 0, -0.54], [0, 0.08, 0], [-0.5, 0, 2.11]]}]}, "structure": {"cell": {"a": 11.591, "b": 2.995, "c": 4.919, "beta": 92.39}, "sites": [["V", "4i", 0.1441, 0, 0.8905], ["O", "2a", 0, 0, 0], ["O", "4i", 0.3116, 0, 0.8629], ["O", "4i", 0.3698, 0, 0.3604], ["H", "4i", 0.3558, 0, 0.5601]], "relaxed_in": "r²SCAN+U+rVV10 (U = 1 eV on V)", "starting_structure": "a calculated one from the Materials Project"}, "ground_state": {"method": "r²SCAN+U+rVV10", "program": "dft", "energy_above_hull_meV_per_atom": 46, "magnetic_order": "ferromagnetic", "kind_of_order_is_decided_in_this_method": false}, "notes_on_the_results": {"notes": ["Light that passes straight through the layers has indices of 2.232 and 2.485, which differ by 0.253.", "Where the gap without exact exchange is narrow or closed, as it is here, HSE06's electronic permittivity can be far off.", "The remaining notes are on the crystal's structure and ground state.", "The magnetic order is undecided, since the lowest states are too close to rank with confidence.", "The gap depends on the order: in r²SCAN+U+rVV10 and on the same k-points, another state, with opposed spins and no net moment, has a gap that is 0.11 eV wider."]}, "run_times": {"this_property": ["HSE06 single point (9 atoms, 120 k-points, spin-polarised): 33 min on 16 vCPUs (Intel Xeon).", "HSE06 DFPT permittivity and Born charges with their ground state (9 atoms, 120 k-points, further k-points of its own for the field's response, spin-polarised): 5.5 min on 16 vCPUs (Intel Xeon).", "Together these used 10 vCPU-hours."]}}